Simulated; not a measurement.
{"material": "Fd-3m C(100) on Pnma SrRuO₃(010)", "what": "A dielectric film's permittivity, and the inverse capacitance of its ideal interface, calculated in r²SCAN+rVV10", "check_against_measurements": "The interface capacitance from this method failed its check against measurements, so it is only an ideal, abrupt interface's and shouldn't be taken for a real device's. On six measured capacitors it did worse than guessing, being about 60 m²/F too low for two of amorphous Al₂O₃, for which sapphire stood in, and from 7 too low to 9 too high for the others. The permittivities were far better than guessing, but also missed the bars that were set beforehand: the static one through a few crystals with soft modes, and the electronic one narrowly.", "cell": {"method": "Both lattices are from r²SCAN+rVV10 in VASP, and the electrode is strained to fit the film. This is the pair's smallest fit, whose faces needn't be those that would grow. The learned potential PET-MAD, with D3's dispersion, relaxed 32 placings and chose the endings and how the two lie. The potential has no spin, so it held the electrode rigid, with stand-ins for any Fe or Co. r²SCAN+rVV10 in our DFT code then relaxed the stack to 0.01 eV/Å, within any symmetry that it nearly had, and with the electrode's last 3 Å held where that potential left it. In DFT the electrode started as a ferromagnet. It wasn't searched for unstable modes, and nothing tests whether the two would react.", "film": {"bulk_lattice_lengths_A": [3.559, 3.559, 3.559], "atoms": 130, "thickness_between_outer_atoms_A": 21.5, "plane_at_the_interface_before_relaxing": "5 C"}, "electrode": {"bulk_lattice_lengths_A": [5.531, 7.848, 5.568], "atoms": 30, "thickness_between_outer_atoms_A": 10.4, "plane_at_the_interface_before_relaxing": "4 O and 2 Ru", "strain_in_the_plane": "+1.7% and +1.1%"}, "shortest_distance_across": "1.35 Å, from the electrode's O to the film's C"}, "warnings": ["Hydrogen closes the film's outer face."], "with_frozen_ions": {"method": "r²SCAN+rVV10, with electrons and then holes drawn in by a charged sheet over the film. The ions are frozen.", "program": "our DFT code", "no_value": "The gate changed the filling of the film's own levels by more than our limit, which is 2% of the added carriers, with both electrons and holes. That says nothing of a real stack's leakage, since this functional's gaps are too narrow and the levels may belong to the film's cut faces."}, "bulk_crystal": {"method": "The dielectric response of the film's bulk crystal in r²SCAN+rVV10, along the film's normal, at 0 K and in a fixed cell", "program": "our DFT code", "known_error": "Against measurements, the electronic value was 5% too high on average (41 crystals). The static one was a median of 5% off (43), but up to 60% too high where a mode is soft, and over three times too high in rutile.", "pressure_at_this_lattice_GPa": -0.5, "static_permittivity": 5.79, "electronic_permittivity": 5.79}, "structure": {"about": "As relaxed above. The first 130 atoms are the film's.", "cell_in_the_plane_A": [[2.516, 5.033], [-5.033, 2.516]], "symbols": "C C C C C C C C C C C C C C C C C C C C C C C C H H C C C C C C C C C C C C C C C C C C C C C C C C H H C C C C C C C C C C C C C C C C C C C C C C C C H H C C C C C C C C C C C C C C C C C C C C C C C C H H C C C C C C C C C C C C C C C C C C C C C C C C H H Sr Sr O O O O Ru Ru O O Sr Sr O O O O Ru Ru O O Sr Sr O O O O Ru Ru O O", "positions_A": "-2.71 3.84 37.96; -2.55 2.58 37.12; -1.30 2.58 36.22; -1.31 3.84 35.33; -2.56 3.84 34.44; -2.56 2.58 33.56; -1.31 2.58 32.67; -1.31 3.84 31.78; -2.56 3.84 30.89; -2.56 2.58 30.00; -1.31 2.58 29.11; -1.31 3.84 28.22; -2.56 3.84 27.33; -2.56 2.58 26.44; -1.31 2.58 25.55; -1.31 3.84 24.66; -2.57 3.84 23.77; -2.57 2.58 22.88; -1.31 2.58 21.99; -1.31 3.84 21.10; -2.57 3.82 20.20; -2.58 2.57 19.25; -1.24 2.60 18.38; -1.21 3.85 17.49; -3.70 3.84 38.24; -2.33 3.84 38.99; -2.71 6.35 37.96; -2.55 5.10 37.12; -1.30 5.10 36.22; -1.31 6.35 35.33; -2.56 6.35 34.44; -2.56 5.10 33.56; -1.31 5.10 32.67; -1.31 6.35 31.78; -2.56 6.35 30.89; -2.56 5.10 30.00; -1.31 5.10 29.11; -1.31 6.35 28.22; -2.56 6.35 27.33; -2.56 5.10 26.44; -1.31 5.10 25.55; -1.31 6.35 24.66; -2.56 6.36 23.77; -2.56 5.10 22.88; -1.30 5.09 21.99; -1.30 6.34 21.10; -2.57 6.33 20.24; -2.58 5.04 19.32; -1.36 5.09 18.37; -1.72 6.35 17.57; 1.33 3.84 38.24; -2.32 6.35 38.99; -0.19 1.32 37.96; -5.07 2.58 37.12; -3.82 2.58 36.22; -3.82 3.84 35.34; -0.05 1.32 34.44; -0.05 0.06 33.56; -3.82 2.58 32.67; -3.82 3.84 31.78; -0.05 1.32 30.89; -0.05 0.06 30.00; -3.82 2.58 29.11; -3.82 3.84 28.22; -0.05 1.32 27.33; -0.05 0.06 26.44; -3.82 2.58 25.55; -3.82 3.84 24.66; -0.05 1.32 23.77; -0.05 0.06 22.88; -3.82 2.58 21.99; -3.82 3.84 21.11; -0.04 1.34 20.25; -2.56 7.59 19.43; -3.93 2.56 18.45; -4.30 3.82 17.63; -1.18 1.32 38.24; 0.19 1.32 38.99; -0.19 3.84 37.96; -0.04 2.58 37.12; -3.82 5.10 36.22; 1.21 3.84 35.34; -0.05 3.84 34.44; -0.05 2.58 33.56; -3.82 5.10 32.67; 1.21 3.84 31.78; -0.05 3.84 30.89; -0.05 2.58 30.00; 1.21 2.58 29.11; 1.21 3.84 28.22; -0.05 3.84 27.33; -0.05 2.58 26.44; 1.21 2.58 25.55; 1.21 3.84 24.66; -0.05 3.84 23.77; -0.05 2.58 22.88; 1.21 2.58 22.00; 1.21 3.84 21.12; -0.05 3.87 20.21; -0.03 2.64 19.35; 1.20 2.59 18.41; 1.53 3.86 17.61; -1.18 3.84 38.24; 0.19 3.84 38.99; -0.19 6.35 37.96; -0.04 5.10 37.12; 1.22 5.10 36.22; -1.31 1.32 35.34; -2.56 1.32 34.44; -0.05 5.10 33.56; 1.21 5.10 32.67; -1.31 1.32 31.78; -0.05 6.35 30.89; -0.05 5.10 30.00; 1.21 5.10 29.11; -1.31 1.32 28.22; -0.05 6.35 27.33; -0.05 5.10 26.44; 1.21 5.10 25.55; -1.31 1.32 24.66; -0.05 6.35 23.77; -0.05 5.09 22.88; 1.21 5.10 21.99; -1.31 1.33 21.10; -2.57 1.33 20.17; -0.04 5.12 19.27; 1.29 5.10 18.46; -0.82 1.32 17.73; -1.18 6.35 38.24; -2.33 1.32 38.99; -1.11 2.05 6.00; -2.40 5.84 6.00; -0.21 4.58 6.00; -3.43 3.05 6.00; 0.93 2.65 7.71; 1.89 5.31 7.71; -3.70 3.21 7.93; 0.08 4.46 7.93; -0.77 6.28 8.15; -1.74 3.61 8.15; -1.25 1.83 9.89; -2.48 5.60 9.90; 0.37 4.34 9.90; -3.96 3.38 9.88; -1.74 3.65 11.56; -0.71 6.29 11.54; 0.07 4.47 11.87; -3.68 3.19 11.83; 1.91 5.27 12.05; 0.90 2.63 12.08; -1.11 2.04 13.72; -2.38 5.86 13.77; -0.28 4.62 13.76; -3.36 2.95 13.72; 0.82 2.61 15.27; 1.90 5.24 15.29; -3.82 3.32 15.74; 0.28 4.32 15.95; -1.02 6.40 16.35; -1.75 3.76 16.26"}, "run_times": ["structure search with the learned potential PET-MAD and D3 (160 atoms): 686 s on 16 vCPUs (AMD EPYC).", "r²SCAN+rVV10 relaxation of the stack in our DFT code (160 atoms): 797 s on 32 vCPUs (AMD EPYC).", "r²SCAN+rVV10 gating of the stack with frozen ions in our DFT code, 2 runs (160 atoms): 567 to 571 s each on 32 vCPUs (AMD EPYC).", "r²SCAN+rVV10 dielectric response of the bulk crystal in our DFT code (2 atoms): 11 s on 16 vCPUs (AMD EPYC)."]}